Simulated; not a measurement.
{"formula": "Ra2BrCl3", "space_group": "P-4m2", "property": "relaxed structure and formation energy", "method": {"name": "r²SCAN+rVV10", "program": "dft", "known_error": "On compounds with a large volume per atom in our tests, it missed measured formation enthalpies by 0.06 eV per atom and volumes by 1.7% on average."}, "notes": ["A learned potential took the relaxation's first steps, and DFT finished it. No distortion of lower symmetry was looked for, except any that an order of spins or orbitals brings, so the crystal may be unstable against one.", "The values with spin–orbit coupling rest on a further run, with no atom moved. All the others leave it out.", "The hull is built from a list of measured and predicted phases of these elements, in the same method. Most of those were relaxed by a learned potential and then loosely by DFT, which in a few left the potential's cell as it was.", "A label such as Cl1 counts that element's sites, in the structure's order.", "The formation energy is relative to bcc Ra, solid Br₂ and Cl₂ molecules.", "Our list of phases has no other structure of this formula, so none was compared.", "Nearly all the compounds of Ra from which the hull is built are copies of like elements' compounds, so a missing competing phase is likelier than usual.", "Radium has no stable isotope, so this crystal is radioactive.", "The gap of a halide in r²SCAN+rVV10 is typically 25 to 35% too narrow, by our tests.", "With spin–orbit coupling a gap in r²SCAN+rVV10 is usually too narrow, so it needn't be nearer the real one than the gap without."], "values": {"formation_energy_eV_per_atom": -2.829, "energy_above_hull_meV_per_atom": 45, "cohesive_energy_eV_per_atom": 4.29, "band_gap_eV": 5.26, "gap_is_direct": false, "least_direct_gap_eV": 5.35, "density_g_per_cm3": 4.88, "volume_Å3_per_atom": 36.2, "magnetic_order": "none", "formation_energy_with_spin_orbit_eV_per_atom": -2.825, "band_gap_with_spin_orbit_eV": 5.14, "least_direct_gap_with_spin_orbit_eV": 5.22, "dimensions_of_bonding": 3, "is_polar": false, "nearest_neighbours_Å": {"Ra–Cl": 3.25, "Ra–Br": 3.31}, "neighbours": {"Ra": "6 Cl (4 at 3.25 and 2 at 3.31 Å) and 2 Br at 3.31 Å [RaCl₆Br₂ cube]", "Br": "4 Ra at 3.31 Å", "Cl1": "4 Ra at 3.31 Å", "Cl2": "4 Ra at 3.25 Å", "Cl3": "4 Ra at 3.25 Å"}, "lowest_mixture_of_other_formulas": [{"formula": "RaCl2", "space_group": "Pnma", "share_of_atoms": 0.5, "formation_energy_eV_per_atom": -2.971, "structure_is_by_analogy": true}, {"formula": "RaBrCl", "space_group": "Pnma", "share_of_atoms": 0.5, "formation_energy_eV_per_atom": -2.777, "structure_is_by_analogy": true}], "energy_above_that_mixture_meV_per_atom": 45}, "structure": {"cell": {"a": 5.355, "c": 7.575}, "sites": [["Ra", "2g", 0, 0.5, 0.2572], ["Br", "1a", 0, 0, 0], ["Cl", "1b", 0.5, 0.5, 0], ["Cl", "1c", 0.5, 0.5, 0.5], ["Cl", "1d", 0, 0, 0.5]], "relaxed_in": "r²SCAN+rVV10", "before_relaxation": {"source": "a guess, made by putting other elements into another crystal's structure, with its cell estimated from like compounds, by learned potentials and a fit to DFT's volumes", "space_group": "P-4m2", "cell": {"a": 5.395, "c": 7.635}, "sites": [["Ra", "2g", 0, 0.5, 0.2587], ["Br", "1a", 0, 0, 0], ["Cl", "1b", 0.5, 0.5, 0], ["Cl", "1c", 0.5, 0.5, 0.5], ["Cl", "1d", 0, 0, 0.5]]}}, "notes_on_the_results": {"notes": ["Through its 2 Br and 6 Cl, Ra shares edges with 12 Ra.", "The relaxed crystal is itself among the listed phases, one built by analogy with a form of Ba₂BrCl₃.", "No moments survive from a start with parallel spins.", "The band gap is indirect, from M to Γ. The least direct gap lies at Γ."]}, "run_times": {"relaxation_and_ground_state": ["The learned potential PET-MAD, first guess at the structure, which DFT may not use (6 atoms): 10 s on 4 vCPUs (AMD EPYC).", "r²SCAN+rVV10 single point, 2 runs (6 atoms, 36 k-points): 7 s and 37 s (spin-polarised) on 4 vCPUs (Intel Xeon).", "r²SCAN+rVV10 relaxation (6 atoms, 36 k-points, 6 steps): 77 s on 4 vCPUs (Intel Xeon).", "r²SCAN+rVV10 relaxation (6 atoms, 245 k-points, 2 steps): 16 s on 16 vCPUs (Intel Xeon).", "r²SCAN+rVV10 single point with band energies, 2 runs (6 atoms, 36 k-points): 10 s (bands at 13 k-points) and 14 s (bands at 40 k-points) on 4 vCPUs (Intel Xeon).", "r²SCAN+rVV10+SOC single point with band energies (6 atoms, 36 k-points, bands at 11 k-points): 79 s on 4 vCPUs (Intel Xeon).", "r²SCAN+rVV10+SOC single point with band energies (6 atoms, 36 k-points, with a search for the band edges over many further k-points): 93 s on 16 vCPUs (Intel Xeon).", "Together these used 45 vCPU-minutes."]}}